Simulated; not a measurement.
{"formula": "RuSb2", "space_group": "Pnnm", "property": "relaxed structure and ground state", "method": {"name": "MS2", "program": "VASP 6.6.1", "in_general": "The crystal is relaxed with density functional theory in VASP, a plane-wave PAW code, using MS2, a meta-GGA functional, with spin. DFT starts from a learned potential's guess (PET-MAD or PET-OMat) where that lies near the starting structure, and from the starting structure too where the guess goes far. A few collinear magnetic orders are tried wherever a moment survives, and the relaxation keeps the starting symmetry unless such an order lowers it. All this is at 0 K, for perfectly ordered crystals, without zero-point energy, spin–orbit coupling, a Hubbard U or long-range dispersion forces. VASP gives the energies, forces and stresses, and our own optimiser moves the atoms and the cell, with the stress corrected for the finite cutoff. In our tests, runs on one structure settled in states up to 0.17 eV per atom apart, and volumes were up to 8% too small."}, "values": {"volume_Å3_per_atom": 21.16, "density_g_per_cm3": 9.01, "formation_energy_eV_per_atom": -0.316, "band_gap_eV": 0.13, "least_direct_gap_eV": 0.54, "magnetic_order": "none"}, "structure": {"cell": {"a": 5.973, "b": 6.701, "c": 3.173}, "sites": [["Ru", "2a", 0, 0, 0], ["Sb", "4g", 0.1815, 0.3577, 0]], "relaxed_in": "MS2", "starting_structure": "a measured one from the Crystallography Open Database", "before_relaxation": {"space_group": "Pnnm", "cell": {"a": 5.951, "b": 6.674, "c": 3.179}, "sites": [["Ru", "2a", 0, 0, 0], ["Sb", "4g", 0.1812, 0.359, 0]]}}, "measured": ["Measured at an unlisted temperature: a = 5.951 Å, b = 6.674 Å and c = 3.179 Å (Acta Chemica Scandinavica A 31, 253, 1977; COD 9009915). The relaxed volume is 0.6% larger. In the measured cell, the relaxed fractional coordinates put every atom within 0.01 Å of its measured place."], "notes_on_the_results": {"notes": ["Relaxed RuSb₂: space group Pnnm, 6 atoms in the primitive cell, 21.16 Å³ per atom, 9.01 g/cm³", "Neighbours: Ru has 6 Sb (2 at 2.63 and 4 at 2.65 Å) and 2 Ru at 3.17 Å. Sb has 3 Ru (1 at 2.63 and 2 at 2.65 Å) and 3 Sb (1 at 2.89 and 2 at 3.17 Å).", "Formation energy: −0.316 eV per atom, from hcp Ru (space group P6_3/mmc) and rhombohedral Sb (space group R-3m).", "Magnetism: no moments survive from a start with parallel spins.", "Band gap (MS2): 0.13 eV, indirect, from the zone-boundary point k = (0.5, 0.5, 0.5) to a point near k = (0, 0, 0.28). The least direct gap is 0.54 eV, at a point near k = (0, 0.3, 0.27). Here k is in the reciprocal axes of the conventional cell."]}, "run_times": {"this_calculation": ["VASP, MS2 single point, 3 runs (6 atoms): from 3.4 min (192 k-points) to 4.8 min (168 k-points) on 4 vCPUs (AMD EPYC), summing to 12 min.", "The learned potential PET-OMat, finite-difference Hessian to precondition DFT's relaxation (6 atoms): 8 s on 4 vCPUs (AMD EPYC).", "VASP, MS2 relaxation (6 atoms, 72 k-points, 4 steps): 7.1 min on 4 vCPUs (AMD EPYC).", "VASP, MS2 single point with band energies (6 atoms, 168 k-points, bands at 189 k-points): 7.5 min on 16 vCPUs (AMD EPYC).", "Together these used 3.3 vCPU-hours."]}}